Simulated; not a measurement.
{"formula": "CuCrO2", "space_group": "P6_3/mmc", "property": "surface energy and band edges", "of": {"face": "(1 0 -1 1)", "termination": "half a plane of O, with half a plane of CuO at 0.42 Å, half a plane of Cr at 0.62 Å, half a plane of CuO at 0.82 Å, half a plane of O at 1.24 Å and Cr at 1.88 Å beneath it as cut"}, "method": {"name": "r²SCAN+U (U = 1 eV on Cr) on a slab", "program": "dft", "known_error": "Magnets with a gap are untested, and on ten faces of other crystals ionisation energies were on average 0.8 eV too low in r²SCAN and 0.4 eV off in HSE06, and up to 1.7 and 1.1 too low. No slab in those tests had a U."}, "notes": ["The slab was started in the crystal's magnetic order, and no other was tried at the face.", "The band edges are the crystal's own, and leave out the face's states in the gap.", "The moments are sizes, for each element's outermost atoms, however deep those lie. Each is within a sphere whose radius is about 0.4 of its atom's shortest bond, so a change in that bond at the face changes the value by that alone.", "The cut isn't flat, but goes round some atoms.", "The cut breaks 14.4 Cr–O (1.99 Å) bonds per nm², for the two new faces together.", "With a U, the d or f electrons at a face may have several states, and no other was sought.", "The slab is bare and stoichiometric. A learned potential (PET-OMat) chose its cut and starting positions, from which r²SCAN+U relaxed it, with its middle held. A reconstruction may have been missed.", "The remaining notes are on the crystal's structure and ground state.", "In our tests on oxides, the gap in r²SCAN with a U missed measured ones by 0.5 eV on average, and was about as often too wide as too narrow.", "r²SCAN+U can choose the wrong magnetic order, or give one to a crystal that really has none."], "caution": "The crystal's structure or ground state is in some doubt; see the notes after the results.", "structure": {"cell": {"a": 2.972, "c": 11.398}, "sites": [["Cu", "2c", "1/3", "2/3", 0.25], ["Cr", "2a", 0, 0, 0], ["O", "4f", "1/3", "2/3", 0.0888]], "relaxed_in": "r²SCAN+U (U = 1 eV on Cr)", "starting_structure": "a measured one from the Crystallography Open Database", "slab": {"atoms": 224, "thickness_A": 17.6, "surface_cell": {"a": 5.93, "b": 23.37, "gamma": 90.0}}}, "values": {"surface_energy_J_per_m2": 1.59, "ionisation_energy_eV": 5.3, "electron_affinity_eV": 3.16, "gap_at_face_eV": 0.93, "filled_surface_states_above_valence_top_eV": 0.43, "empty_surface_states_below_conduction_bottom_eV": 0.78, "tensile_surface_stress_averaged_over_directions_N_per_m": 0.2, "outer_atoms_move_out_from_slab_middle_A": {"O": -0.07}, "moment_within_spheres_of_topmost_atoms_μB": {"Cr": 2.37}, "their_moment_within_spheres_in_the_crystal_μB": {"Cr": 2.44}}, "ground_state": {"method": "r²SCAN+U", "program": "dft", "energy_above_hull_meV_per_atom": 0, "magnetic_order": "antiferromagnetic"}, "notes_on_the_results": {"notes": ["HSE06 wasn't run on this slab, and so gives no band edges, but it gives the crystal a gap of 3.36 eV.", "Another cut of this face gives 1.56 J/m².", "The remaining notes are on the crystal's structure and ground state.", "In its magnetic order, a distortion strains the crystal by up to 0.3% and shifts atoms by up to 0.02 Å, which is averaged out in the structure that is given."]}, "run_times": {"this_property": ["The learned potential PET-OMat, first guess at the structure, which DFT may not use (32 atoms): 9 s on 4 vCPUs (Intel Xeon).", "The learned potential PET-OMat, screening and relaxations of candidate slabs, 5 runs: from 10 s (at most 96 atoms) to 4.5 min (at most 177 atoms, 4 faces) on 16 vCPUs, summing to 12 min.", "r²SCAN+U relaxation in a fixed cell, 10 runs (spin-polarised, cell with vacuum): from 71 s (64 atoms, 8 k-points, 4 steps) to 7.8 min (224 atoms, 4 k-points, 4 steps) on 16 vCPUs (AMD EPYC), summing to 33 min.", "r²SCAN+U single point, 16 runs (spin-polarised): from 22 s (32 atoms, 40 k-points) to 13 min (224 atoms, 10 k-points, cell with vacuum) on 16 vCPUs, summing to 50 min.", "r²SCAN+U single point with band energies, 5 runs (spin-polarised, cell with vacuum): from 2.7 min (96 atoms, 8 k-points, bands at 18 k-points) to 21 min (224 atoms, 10 k-points, bands at 14 k-points) on 16 vCPUs (AMD EPYC), summing to 50 min.", "r²SCAN+U single point with band energies (32 atoms, 24 k-points, bands at 1 k-point, spin-polarised): 44 s on 4 vCPUs (AMD EPYC).", "HSE06 single point with band energies (32 atoms, 24 k-points, bands at 5 k-points, spin-polarised): 1.9 min on 16 vCPUs (AMD EPYC).", "HSE06 single point, 3 runs (64 atoms, 6 k-points, spin-polarised, cell with vacuum): 6.3 to 7.5 min each on 16 vCPUs (AMD EPYC), summing to 21 min.", "Together these used 45 vCPU-hours.", "These runs were for 5 cuts of its faces together."]}}